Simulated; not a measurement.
{"step": "HCOOH* → CHOH* + O*", "covered_by": "Cl*, 6 in the cell, or 5.9 a nm²", "face": "Ru(0001)", "about": "Part of a network of reactions for the thermal atomic layer deposition of Ru on itself. The slab was cut from the crystal at rev-vdW-DF2's lattice (a = 2.711, c = 4.276 Å), and is 6.4 Å thick, with its lowest 50% of atoms held. In rev-vdW-DF2's tests of this slab with Cl, CO and an adatom, a finer k-mesh than the energies' moved an energy of adsorption by up to 0.01 eV (0.5%), a wider cell (where the site was the same) by 0.01 eV (0.6%), and more held layers by 0.07 eV (3.3%), where the percentages are of those energies' mean size.", "method": "Plane-wave PAW DFT in our DFT code. rev-vdW-DF2 made the structures and vibrations, from starts that learned potentials proposed, and r²SCAN+rVV10, optB88-vdW and RPBE are single points on those structures. optB88-vdW is close kin to rev-vdW-DF2, so their agreement shows little. RPBE has no dispersion, so it binds large fragments too weakly, to the slab and to each other. A star marks what is adsorbed. Energies are electronic, with no zero-point energy unless they say so. PET-MAD ran with D3 dispersion. The slab is Ru64, with its lowest 32 atoms held, in a cell of 1.02 nm² by 25 Å, with a dipole correction. Its k-mesh is 2×2 shifted for structures and 3×3 shifted for energies, which are extrapolated from a Gaussian smearing of 0.2 eV. Each energy had a search for lower electronic states. rev-vdW-DF2's also tested for a magnet, and the other methods have spin only where it found one. In a bond or a structure the slab's atoms are marked (s) and the layer's (l), and z is from the slab's highest atom under the layer alone. Atoms count as bonded within 1.22 times the sum of their covalent radii plus 0.1 Å, and hollows of different stacking aren't told apart. Wavenumbers are with the slab held still, so by the reduced mass the stretch of a bond to one of its atoms is too low, by up to about half where that atom is much the lighter. The layer is held still too, so the stretch of a heavy atom's bond to one of its light atoms can be several times too low. The layer's copies are spectators, and whatever the equation names is added to them. Every structure has that same count, which stay whole on the slab but are arranged anew, and its energy is taken against the layer alone, as its own search arranged it, which needn't be the lowest way. What is added can squeeze the spectators into the rest of a small cell, which can cost more than on a wide face at this coverage. Only a metal atom that is added, bare or in a complex, may bond to spectators, and not if one of its ligands is their like. Any other bond to one counts as another species, and so as another step. Whether such a layer would form, or last at a process's temperature, isn't tested here. Each reactant and product is at its lowest found, in a cell of its own with the whole layer.", "the_layer_alone_in_rev-vdW-DF2": {"copies_by_their_bonds": {"Cl to 3 Ru": 4, "Cl to 2 Ru": 2}}, "search": "The learned potential PET-MAD began 18 scans and 40 guesses with the bonds half made, tried tops in 64 further arrangements of the spectators, and refined the lowest. DFT tried 3 of its lowest paths, and a lower one may exist. Moves between sites, of the spectators too, are taken to be faster than the step.", "known_errors": ["Against 15 barriers of small molecules on Ru, Rh, Ir and NiAl, derived from measurements (three are those of functionals that match molecular beams, one of them RPBE), the mean absolute error was 0.41 eV (46% of the mean size) in rev-vdW-DF2, 0.50 (55%) in r²SCAN+rVV10, 0.35 (39%) in optB88-vdW and 0.16 (18%) in RPBE. On average rev-vdW-DF2 put the 7 from the gas 0.56 eV (77%) too low, the 5 splittings on the surface 0.29 eV (31%) too low and the 3 recombinations 0.28 eV (22%) too high. In rev-vdW-DF2, 29 differences between them of over 0.2 eV (0.87 on average) were 58% off, and 86% had the right sign. So rev-vdW-DF2 missed our pass mark (0.2 eV and 25%, with differences under 50% off and 85% right in sign). RPBE met it. Trends between faces are barely tested. No measured case had a halogen, a precursor or a large ligand, or was on Mo or a silicide.", "That check is of clean faces. Among spectators only two values were checked, water's binding among O on Ru and CO's barrier to burning among O on Rh (with 0.44 of a layer, against the measured 0.5), and the mean absolute error was 0.18 eV (20% of the mean size) in rev-vdW-DF2, 0.33 (37%) in r²SCAN+rVV10, 0.18 (21%) in optB88-vdW and 0.27 (30%) in RPBE. These are too few for a pass.", "A lower arrangement may exist. A fragment that is no step's reactant has seldom had such a start.", "Of 161 random states and tops on covered faces, a search twice as long from another seed found one lower by over 0.1 eV for 29 (18%), by 1.12 eV at most, and only a higher one for 25. It found one for 1 of the 2 that had none.", "In 14 random cases with no spin in the narrower cells, VASP's r²SCAN+rVV10 gave the saddles' heights over their two ends within 0.008 eV of this program's on average (1.0% of their mean size), and 0.04 eV at worst."], "outcome": "The top is a saddle that was converged on DFT's forces, with a negative curvature along its mode. DFT relaxations from its two sides gave the structures before and after it. Those could stop at 0.05 eV/Å, so either may be a shelf and no true minimum.", "top_above_the_reactants_eV": {"covered": {"rev-vdW-DF2": 1.07, "r²SCAN+rVV10": 1.04, "optB88-vdW": 1.12, "RPBE": 1.39, "range": "0.35 eV, 30% of their mean size (0.08 eV without RPBE)"}, "clean": {"rev-vdW-DF2": 0.59, "r²SCAN+rVV10": 0.55, "optB88-vdW": 0.63, "RPBE": 0.9}}, "top_above_the_free_molecule_eV": {"covered": {"rev-vdW-DF2": 0.22, "r²SCAN+rVV10": 0.02, "optB88-vdW": 0.18, "RPBE": 1.34, "range": "1.32 eV, 300% of their mean size (0.20 eV without RPBE)", "signs": "too near zero to tell"}, "clean": {"rev-vdW-DF2": -0.25, "r²SCAN+rVV10": -0.47, "optB88-vdW": -0.23, "RPBE": 0.72}}, "top_above_the_products_eV": {"covered": {"rev-vdW-DF2": 0.91, "r²SCAN+rVV10": 0.95, "optB88-vdW": 0.93, "RPBE": 0.85, "range": "0.10 eV, 11% of their mean size (0.04 eV without RPBE)"}, "clean": {"rev-vdW-DF2": 1.2, "r²SCAN+rVV10": 1.31, "optB88-vdW": 1.19, "RPBE": 1.06}}, "reaction_energy_eV": {"covered": {"rev-vdW-DF2": 0.16, "r²SCAN+rVV10": 0.09, "optB88-vdW": 0.18, "RPBE": 0.54, "range": "0.45 eV, 186% of their mean size (0.09 eV without RPBE)", "signs": "agree"}, "clean": {"rev-vdW-DF2": -0.61, "r²SCAN+rVV10": -0.76, "optB88-vdW": -0.56, "RPBE": -0.15}}, "rise_of_the_top_from_the_clean_face_eV": {"rev-vdW-DF2": 0.48, "r²SCAN+rVV10": 0.48, "optB88-vdW": 0.41, "RPBE": 0.62, "range": "0.21 eV, 42% of their mean size (0.07 eV without RPBE)", "signs": "agree"}, "rates": {"about": "By transition-state theory, at kT/h over the highest in free energy of the top and the two sides, with no tunnelling, diffusion or count of equivalent paths. Where two fragments meet, a constant is per site, and is to be multiplied by both coverages. The adsorbate's atoms vibrate harmonically on a rigid slab, with imaginary modes and those under 50 cm⁻¹ raised to that, which understates the entropy of what is loosely bound. They leave out the layer's own vibrations and the entropy of its arrangements.", "°C": [200, 300, 400], "forward": {"rev-vdW-DF2_zero_point_change_to_the_top_eV": -0.04, "rev-vdW-DF2_prefactor_over_the_top_at_300_°C_per_s": "8.1e+11", "log10_rate_constant_per_s": {"rev-vdW-DF2": [1.0, 2.9, 4.3], "r²SCAN+rVV10": [1.2, 3.1, 4.4], "optB88-vdW": [0.4, 2.5, 3.9], "RPBE": [-2.4, 0.1, 1.9], "range": [3.6, 3.0, 2.5], "range_without_RPBE": [0.8, 0.6, 0.5]}}, "backward": {"rev-vdW-DF2_zero_point_change_to_the_top_eV": 0.0, "rev-vdW-DF2_prefactor_over_the_top_at_300_°C_per_s": "1.5e+13", "log10_rate_constant_per_s": {"rev-vdW-DF2": [3.4, 5.2, 6.4], "r²SCAN+rVV10": [3.0, 4.8, 6.1], "optB88-vdW": [3.2, 4.9, 6.2], "RPBE": [4.0, 5.7, 6.8], "range": [1.0, 0.9, 0.7], "range_without_RPBE": [0.4, 0.4, 0.3]}}, "from_the_gas": {"about": "Of an ideal gas that is trapped at every collision, and then either leaves or takes this step, on 15 sites a nm². It assumes a free way to where the path begins, which may be a ready hole in the layer, so the real chance may be orders of magnitude lower.", "collisions_per_site_and_s_at_10_Pa": [12000.0, 11000.0, 10000.0], "log10_chance_per_collision_if_the_way_in_is_free": {"rev-vdW-DF2": [-7.5, -7.0, -6.6], "r²SCAN+rVV10": [-5.3, -5.2, -5.0], "optB88-vdW": [-7.0, -6.6, -6.3], "RPBE": [-19.4, -16.8, -15.0], "range": [14.1, 11.6, 10.0], "range_without_RPBE": [2.2, 1.8, 1.6]}}}, "in_rev-vdW-DF2": {"apart": {"HCOOH*": "O to 1 Ru", "CHOH*": "C to 2 Ru; O to 1 Ru", "O*": "O to 3 Ru"}, "along_the_path": {"before": {"eV_against_the_top_on_the_structures_mesh": -0.94, "parting_O1–C2_Å": 1.23, "bonded": "O to 1 Ru"}, "top": {"eV_against_the_top_on_the_structures_mesh": 0.0, "parting_O1–C2_Å": 1.77, "bonded": "O to 3 Ru; C to 1 Ru"}, "after": {"eV_against_the_top_on_the_structures_mesh": -0.63, "parting_O1–C2_Å": 2.83, "bonded": "O to 3 Ru; C to 2 Ru"}}, "at_the_top": {"bonds_to_the_slab_Å": {"O1–Ru(s)": [2.04, 2.05, 2.07], "C2–Ru(s)": [2.05]}, "own_bonds_Å": {"O1–C2": 1.77, "C2–H3": 1.1, "C2–O4": 1.31, "O4–H5": 0.99}, "bader_charge_e": -0.58, "bader_charges_e": {"O1": -0.83, "C2": 0.68, "H3": 0.1, "O4": -1.09, "H5": 0.57}, "work_function_eV": {"the_layer_alone": 5.26, "with_it": 5.22}, "wavenumbers_cm-1": "263i 126 166 267 322 387 465 526 629 1001 1167 1280 1347 3024 3352", "to_the_nearest_spectators_Å": ["H5–Cl(l) 2.36", "H3–Cl(l) 2.69", "O1–Cl(l) 3.16"], "structure_Å": "O1 0.00 0.00 1.31; C2 1.38 -0.76 2.13; H3 1.74 0.13 2.67; O4 1.01 -1.69 2.98; H5 0.78 -2.53 2.52; Ru(s) 1.45 -0.83 0.09; Ru(s) 0.07 1.65 0.09; Ru(s) -1.38 -0.82 0.05; Cl(l) -0.68 -4.34 2.07; Cl(l) 4.22 0.86 1.93; Cl(l) 0.72 2.98 2.09"}}, "doubts": ["The barrier to getting through the layer from the gas has no estimate here, and may be what limits this step.", "Some of these results are doubtful; see the notes after them."], "notes_on_the_results": {"doubts": ["In rev-vdW-DF2 2 of 5 starts of CHOH* didn't stay as they were. The lowest of those became COH* + H*, 0.74 eV below the given state, which may be short-lived.", "In rev-vdW-DF2 1 of 4 starts of CHOH* on the clean face didn't stay as they were. The lowest of those became COH* + H*, 0.90 eV below the given state, which may be short-lived."]}, "run_times": ["a search for a fragment's layers with the learned potential PET-MAD (77 atoms): 969 s on 16 vCPUs (AMD EPYC).", "anneals by molecular dynamics, and relaxations with a learned potential, and not DFT (70 atoms): 92 s on one shared H100.", "relaxations with a learned potential, and not DFT (70 atoms): 1 s on one shared H100.", "rev-vdW-DF2 relaxation of a slab in our DFT code, 4 runs (70 atoms): 33 to 39 s each on 16 vCPUs (AMD EPYC).", "rev-vdW-DF2 single point on a slab in our DFT code, with a search for lower electronic states, 4 runs (70 to 75 atoms): 27 to 363 s each on 16 vCPUs (AMD EPYC, Intel Xeon).", "a search for a fragment's poses with the learned potential PET-MAD (69 atoms): 489 s on 16 vCPUs (AMD EPYC).", "a search for a step's saddles with the learned potential PET-MAD, 2 runs (69 to 75 atoms): 965 to 1,108 s each on 16 vCPUs (AMD EPYC, Intel Xeon).", "a search for a fragment's poses among spectators with the learned potential PET-MAD (75 atoms): 377 s on 16 vCPUs (AMD EPYC).", "rev-vdW-DF2 search for a saddle and its ends in our DFT code, with the learned potential PET-MAD choosing the steps (75 atoms): 1,076 s on 16 vCPUs (AMD EPYC).", "r²SCAN+rVV10 single point on a slab in our DFT code, with a search for lower electronic states, 2 runs (70 to 75 atoms): 141 to 492 s each on 16 vCPUs (AMD EPYC, Intel Xeon).", "optB88-vdW single point on a slab in our DFT code, with a search for lower electronic states, 2 runs (70 to 75 atoms): 41 to 192 s each on 16 vCPUs (AMD EPYC, Intel Xeon).", "RPBE single point on a slab in our DFT code, with a search for lower electronic states, 2 runs (70 to 75 atoms): 38 to 71 s each on 16 vCPUs (AMD EPYC).", "rev-vdW-DF2 force constants of an adsorbate by finite differences in our DFT code (75 atoms): 548 s on 16 vCPUs (AMD EPYC)."]}